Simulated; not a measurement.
{"formula": "Ba2AgCuSe2F2", "space_group": "P-4m2", "property": "elastic stiffness", "method": {"name": "r²SCAN, from the stresses under small strains with the atoms relaxed, at 0 K", "program": "dft", "known_error": "In our tests of r²SCAN on semiconductors and insulators without moments, the bulk modulus was typically 6% from the measured one (167 crystals), and the shear modulus 4%, mostly too high (57)."}, "notes": ["The remaining notes are on the crystal's structure and ground state.", "r²SCAN puts Cu's and Ag's filled d levels too high, so such a compound's gap is typically 0.6 to 1.1 eV too narrow, and can close."], "caution": "Some of these results are doubtful; see the notes after them.", "values": {"bulk_modulus_GPa": null, "shear_modulus_GPa": null, "young_modulus_GPa": null, "poisson_ratio": null, "elastically_stable": null, "elastic_constants_GPa": null, "density_g_per_cm3": 6.19}, "structure": {"cell": {"a": 4.302, "c": 9.312}, "sites": [["Ag", "1a", 0, 0, 0], ["Ba", "2g", 0, 0.5, 0.3354], ["Cu", "1b", 0.5, 0.5, 0], ["Se", "2g", 0, 0.5, 0.8316], ["F", "1c", 0.5, 0.5, 0.5], ["F", "1d", 0, 0, 0.5]], "relaxed_in": "r²SCAN", "starting_structure": "a calculated one from the Open Quantum Materials Database"}, "ground_state": {"method": "r²SCAN", "program": "dft", "energy_above_hull_meV_per_atom": 27, "magnetic_order": "none"}, "notes_on_the_results": {"notes": ["A strain of about 1% moves atoms by up to 0.39 Å, too far for the stresses to be taken as linear in it, so there are no reliable elastic constants. The crystal is very soft along that motion, or unstable. Atoms of the site Cu move furthest, one of them roughly along [20−1], under the strain ε₂ = +1%, ε₅ = −1.5% (x along a and y in the plane of a and b).", "A linear fit to the stresses all the same gives, in GPa, C₁₁ = 106, C₁₂ = 33.9, C₁₃ = 44.4, C₃₃ = 67.5, C₄₄ = −46.4, C₆₆ = 18.8 (atoms relaxed under strains of about 1%, x along a and y in the plane of a and b). By those the crystal would be mechanically unstable, but such a fit can't show that it is. These numbers may be far off, and don't count as results."]}, "run_times": {"this_property": ["r²SCAN relaxation in a fixed cell for the elastic constants, 4 runs (8 atoms, 100 k-points): from 28 s (3 steps) to 73 s (9 steps) on 4 vCPUs (AMD EPYC), summing to 3.4 min."]}}